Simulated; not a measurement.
{"formula": "Dy2GeO5", "space_group": "C2/c", "property": "large polarons", "method": {"name": "r²SCAN, by Fröhlich's model and Feynman's solution of it, from the band masses, the Born charges and the vibrations at Γ", "program": "our DFT code", "known_error": "In our tests on six simple semiconductors and halides, the electrons' coupling lay within 20% of the value that follows from measurements in five (listed by Devreese, arXiv:cond-mat/0004497) and was half of it in CuCl (whose measured phonon we took from memory), and holes, edges of d or f bands and compounds of Pb, Bi or Po weren't tested; none of those tests used our PAW files with 4f in the core."}, "notes": ["With 4f held in the core, the band edges are those of the other electrons, and the real crystal may have a 4f level between them.", "Masses are in electron masses, at the polar phonons' energy from each band edge, and α is the Fröhlich coupling. The model leaves out short-range forces, which can trap a carrier whatever its α.", "Here k is in the reciprocal vectors of the cell that is given.", "The remaining notes are on the crystal's structure and ground state.", "Dy is calculated as trivalent, with its 4f electrons held in the core, so their moment and levels are left out. Its PAW file is pslibrary's, regenerated with an added f projector that was set by agreement with VASP.", "The gap in r²SCAN is usually too narrow, but the 4f levels that are left out, above all Pr's and Tb's, can really lie inside a wide gap, and make the real one narrower still."], "caution": "Some of these results are doubtful; see the notes after them.", "values": {"electron_frohlich_coupling": 2.07, "electron_polaron_binding_meV": 128, "electron_polaron_mass_m_e": 0.66, "hole_frohlich_coupling": null, "hole_polaron_binding_meV": null, "hole_polaron_mass_m_e": null, "mean_longitudinal_polar_phonon_meV": 60}, "structure": {"cell": {"a": 14.886, "b": 6.802, "c": 10.418, "beta": 121.99}, "sites": [["Dy", "8f", 0.0347, 0.2422, 0.4628], ["Dy", "8f", 0.1367, 0.1324, 0.8354], ["Ge", "8f", 0.1848, 0.405, 0.3101], ["O", "8f", 0.0177, 0.0983, 0.8987], ["O", "8f", 0.0831, 0.5015, 0.1376], ["O", "8f", 0.1155, 0.2001, 0.32], ["O", "8f", 0.1965, 0.1537, 0.6742], ["O", "8f", 0.2042, 0.4292, 0.9505]], "relaxed_in": "r²SCAN", "starting_structure": "a calculated one from the Materials Project"}, "ground_state": {"method": "r²SCAN", "program": "our DFT code", "energy_above_hull_meV_per_atom": 2, "magnetic_order_without_4f_moments": "none"}, "notes_on_the_results": {"notes": ["ε∞ is 3.51 and ε₀ is 11.6, and 1/ε∞ − 1/ε₀, as a mean over directions, is 0.199. The longitudinal polar modes that screen most lie between 28 and 104 meV. One mean stands for them only roughly.", "Electrons, at Γ: the conductivity mass is 0.45, and α uses ⟨√m⟩² = 0.45. Summed over the polar modes, α is 2.07, and with a mean phonon of 60 meV the length √(ħ/2mω) is 11.9 Å. The polaron is bound by 128 meV, and its mass is 0.66.", "Holes, at Γ: the conductivity mass is 2.7, and α uses ⟨√m⟩² = 5.0. Summed over the polar modes, α is 6.91, and with a mean phonon of 60 meV the length √(ħ/2mω) is 3.5 Å. The polaron is bound by 482 meV, and its mass is 650. With the band's anisotropy, the coupling is taken to add to the polaron's mass as α = 11.60 would in a round band. By direction and band, the masses run from about 0.87 to 53 or more, so one mass stands for them only roughly. The polaron's binding and mass are unsure, since so strongly coupled a carrier may well trap itself and hop, which a large polaron's model doesn't describe. None of these numbers for the holes counts as a value, since in r²SCAN another valley at the zone-boundary point k = (1, 0, 0), or a flat stretch of the band, lies within 0.05 eV of their edge, and the model leaves that out."]}, "run_times": {"this_property": ["Our DFT code, r²SCAN DFPT Γ-point phonons, permittivity and Born charges with their ground state (32 atoms, 24 k-points, 96-point k-mesh for the field's response in a reduced basis): 23 min on 16 vCPUs (AMD EPYC).", "Our DFT code, r²SCAN single point with band energies, 3 runs (32 atoms, 24 k-points): from 6 s (bands at 16 k-points) to 27 s (bands at 105 k-points) on 16 vCPUs (AMD EPYC), summing to 40 s.", "Together these used 6.3 vCPU-hours."]}}